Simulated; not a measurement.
{"formula": "SrTiO3", "space_group": "R-3", "property": "refractive index and optical absorption", "method": {"name": "r²SCAN by independent particles, moved to HSE06's gap, without excitons, local fields, phonons or spin–orbit coupling", "program": "dft", "known_error": "In our tests on 54 crystals with direct gaps over 1.2 eV, it missed the refractive index measured below the gap by 3% on average, while Abbe numbers were about a quarter too high, and absorption near the edge was often only half the measured."}, "notes": ["The onsets share the error of HSE06's gap. In our tests on 35 oxides of early transition metals to which it gave over 4 eV, HSE06's gap was always wider than the measured one, mostly an edge of absorption, by 1.0 eV on average.", "Coordinates of k are in the reciprocal axes of the conventional cell.", "The remaining notes are on the crystal's structure and ground state.", "In a wide-gap oxide of Ti, V, Nb, Ta, Mo or W, the gap in r²SCAN is typically 0 to 15% below the measured edge of absorption, by our tests."], "caution": "The crystal's structure or ground state is in some doubt; see the notes after the results.", "values": {"refractive_index_at_long_wavelengths": 2.02, "electronic_permittivity": 4.08, "refractive_index_at_589_nm": 2.07, "refractive_index_at_589_nm_by_polarisation": {"across c": 2.1, "along c": 2.01}, "birefringence_at_long_wavelengths": 0.081, "birefringence_at_589_nm": 0.09, "abbe_number": 31, "onset_of_direct_absorption_at_1_per_μm_eV": 5.42, "onset_above_band_gap_eV": 0.02, "onset_of_direct_absorption_at_10_per_μm_eV": 5.61, "direct_absorption_at_589_nm_per_μm": 0, "efficiency_of_an_ideal_solar_cell_0.5_μm_thick_by_direct_absorption_percent": 0.0}, "measured": ["Measured on SrTiO3 (Pm-3m): electronic permittivity 6.1 (from refractive index squared).", "Measured on SrTiO3 (perovskite, Pm-3m): electronic permittivity 5.2.", "Measured on SrTiO3 (cubic, Pm-3m): refractive index 2.409 (at 589 nm, synthetic).", "Measured on SrTiO3 (phase not stated): refractive index 2.38 (4.2 to 300 K).", "Measured on SrTiO3 (Pm-3m): refractive index 2.49 (average index, visible).", "Measured on SrTiO3 (cubic, Pm-3m): refractive index 2.38 (at 656.3 nm).", "Measured on SrTiO3 (Pm-3m): refractive index 2.417 (at 580 nm).", "Measured on SrTiO3 (Pm-3m): refractive index 2.41 (visible light).", "Measured on SrTiO3 (phase not stated): size of the birefringence 0.0024 (single crystal, fully 18O-substituted, approximate low-temperature maximum, under 1.40 kV/cm along [110], rotating analyzer).", "Measured on SrTiO3 (phase not stated): size of the birefringence 0.001 (single crystal, 99% 18O-substituted, ferroelectric, approximate low-temperature maximum, zero field, rotating analyzer)."], "structure": {"cell": {"a": 5.378, "c": 15.838}, "sites": [["Sr", "6c", 0, 0, 0.131], ["Ti", "6c", 0, 0, 0.3468], ["O", "18f", 0.007, 0.4199, 0.9276]], "relaxed_in": "r²SCAN", "starting_structure": "a calculated one from the Open Quantum Materials Database"}, "ground_state": {"method": "r²SCAN", "program": "dft", "energy_above_hull_meV_per_atom": 126, "magnetic_order": "none"}, "notes_on_the_results": {"notes": ["Every transition is moved up by 1.27 eV, which makes the least direct gap 5.42 eV, as in HSE06. That is also its band gap, to within 0.02 eV.", "The transition across r²SCAN's least direct gap, at the zone-boundary point k = (0, 0.5, 1), is forbidden or nearly so: its Kane energy 2|p|²/m is under 0.01 eV. The first transition at that point whose mean Kane energy is 1 eV or more lies 2.23 eV higher.", "The polarisations' onsets lie close together: their spread, from where one reaches 1 per μm to where all do, is 0.05 eV.", "Up to 12 eV, the mean ε₂, smoothed by 0.1 eV, has peaks of 5.9 at 6.3 eV and 7.7 at 8.5 eV.", "The remaining notes are on the crystal's structure and ground state.", "The crystal lies 126 meV per atom above another structure of this formula, one from the Materials Project in space group I4/mcm."]}, "run_times": {"this_property": ["HSE06 single point with band energies (10 atoms, 50 k-points, bands at 6 k-points): 11 s on 16 vCPUs (AMD EPYC).", "r²SCAN single point with independent-particle optics (10 atoms, 162 k-points, 81-point k-mesh for the optics, 90 bands, k·p interpolation between the k-points): 27 s on 4 vCPUs (AMD EPYC).", "r²SCAN single point with independent-particle optics (10 atoms, 162 k-points, 1 k-point for the optics, 38 empty bands): 11 s on 4 vCPUs (AMD EPYC).", "Together these used 5.5 vCPU-minutes."]}}